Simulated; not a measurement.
{"formula": "Ca5Au6Zn", "space_group": "Immm", "property": "Mössbauer parameters", "of": {"nucleus": "197Au"}, "method": {"name": "r²SCAN", "program": "dft", "known_error": "Those of linear gold(I) were 11 to 38% too small, and those of square-planar gold(III) up to 1.9 mm/s off, most of all where the measured one is near zero."}, "notes": ["Spin–orbit coupling is left out, which can move the gradients at and beside Au. In our tests it moved some heavy elements' by next to nothing, and Bi's in Bi₂Se₃ by over half.", "The line was fitted to shifts from −1.47 to +2.45 mm/s, so one outside that range may be further off."], "structure": {"cell": {"a": 5.056, "b": 7.07, "c": 14.87}, "sites": [["Ca", "2a", 0, 0, 0], ["Ca", "4i", 0, 0, 0.3254], ["Ca", "4j", 0.5, 0, 0.1646], ["Au", "4h", 0, 0.2268, 0.5], ["Au", "8l", 0, 0.2754, 0.1516], ["Zn", "2d", 0.5, 0, 0.5]], "relaxed_in": "r²SCAN", "starting_structure": "a calculated one from the Alexandria database"}, "values": {"sites": {"Au1": {"isomer_shift_mm_per_s": null, "quadrupole_splitting_mm_per_s": -1.63, "Vzz_1e21_V_per_m2": -14.8, "asymmetry": 0.46, "Vzz_axis": "along a"}, "Au2": {"isomer_shift_mm_per_s": null, "quadrupole_splitting_mm_per_s": -1.43, "Vzz_1e21_V_per_m2": -13.4, "asymmetry": 0.13, "Vzz_axis": "at 15° to its shortest bond (to Zn)"}}}, "ground_state": {"method": "r²SCAN", "program": "dft", "energy_above_hull_meV_per_atom": 84, "magnetic_order": "none"}, "notes_on_the_results": {"notes": ["The parameters are for atoms at rest. Velocities are for the γ ray of 77.3 keV. The splitting has the sign of eQVzz, for the ground level's tabulated quadrupole moment Q of +547 mb (Stone, IAEA, INDC(NDS)-0833, 2021). A site's number counts its element's sites in the structure's order.", "At Au1 the isomer shift comes out as +5.35 mm/s.", "At Au2 the isomer shift comes out as +6.33 mm/s.", "By Löwdin's projections in the DFT code, Au1's d orbitals hold 9.73 electrons, and dxy + dx²−y² − (dxz + dyz)/2 − dz² is −0.01, with z along the axis of Vzz; Au2's d orbitals hold 9.71 electrons, and dxy + dx²−y² − (dxz + dyz)/2 − dz² is −0.01, with z along the axis of Vzz. These counts move charge from anions to cations, so they compare only between sites with like neighbours, and to about 0.03 electron. A positive imbalance makes Vzz more positive, but uneven p orbitals, which aren't counted, often outweigh it.", "The isomer shift is against a source in Pt, from the density at the nucleus by a straight line that is fitted to the measured shifts of 12 sites. It misses those by nearly a fifth of their range, so the shift isn't given as a value.", "The remaining notes are on the crystal's structure and ground state.", "The crystal's relaxation began in space group C2/m with 12 atoms in the primitive cell, and ended within 0.03 Å of the higher symmetry of space group Immm."]}, "run_times": {"this_property": ["r²SCAN single point with electric field gradients (12 atoms, 784 k-points): 52 s on 16 vCPUs (Intel Xeon).", "r²SCAN single point with electric field gradients on a coarser k-mesh as a check (12 atoms, 320 k-points): 53 s on 4 vCPUs (Intel Xeon).", "r²SCAN single point (12 atoms, 360 k-points): 15 s on 16 vCPUs (AMD EPYC).", "Together these used 21 vCPU-minutes."]}}